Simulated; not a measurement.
{"series": "Capture at the levels of Mg_C–S_C in diamond", "what_changes": "the charge", "about": "These values are gathered from the members' own records, and the series may have further members that aren't given here. A pair of members is compared in the methods that have both. The methods disagree on it if two put it in opposite orders, each by more than any stated margin, and it's otherwise too close to tell if one is within that margin. Signs are counted likewise. A percentage is null where the mean size is within the margin. Agreement between methods doesn't show that they're right.", "quantities": [{"quantity": "the level above the valence band, in eV", "methods_and_checks": ["DFT, in supercells of 120 to 224 sites, with the screened hybrid HSE06, r²SCAN with 1/ε∞ of exact exchange (DD-r²SCAN), the middle-range hybrid HISS and plain r²SCAN. Each has its own band edges and its own curves, along the line between the two charges' minima. A small v is a vacancy. HSE06's levels passed their lab check, missing 55 measured ones, mostly in Si, Ge and GaN, by 0.13 eV on average (10% of the gap), while HISS's and r²SCAN's failed it. HSE06's differences within a host missed by 0.14 eV, nearly their own mean size, its only three in oxides were about 0.4 eV too shallow, and no gate oxide or silicon nitride was checked."], "members": [{"member": "(+2/+1)", "note": "Its own record has further notes. It's outside the gap in r²SCAN.", "HSE06": 0.26, "DD-r²SCAN": 0.44, "HISS": 0.6, "r²SCAN": -0.22}, {"member": "(+1/0)", "note": "Its own record has further notes.", "HSE06": 1.04, "DD-r²SCAN": 1.2, "HISS": 1.48, "r²SCAN": 0.73}, {"member": "(0/-1)", "note": "It's outside the gap in r²SCAN.", "HSE06": 5.25, "DD-r²SCAN": 5.33, "HISS": 5.72, "r²SCAN": 4.57}], "agreement": {"margin": 0.03, "all methods": {"on_each_member's_sign": {"agree": 2}, "on_each_pair's_order": {"agree": 3, "disagree": 0}}, "DD-r²SCAN against HSE06": {"on_each_member's_sign": {"agree": 3, "disagree": 0}, "on_each_pair's_order": {"agree": 3, "disagree": 0}, "mean_difference": 0.14, "mean_absolute_difference_as_percent_of_the_mean_size": 6.4, "mean_absolute_difference_in_changes_between_members_as_percent_of_their_mean_size": 2.0}, "HISS against HSE06": {"on_each_member's_sign": {"agree": 3, "disagree": 0}, "on_each_pair's_order": {"agree": 3, "disagree": 0}, "mean_difference": 0.417, "mean_absolute_difference_as_percent_of_the_mean_size": 19.1, "mean_absolute_difference_in_changes_between_members_as_percent_of_their_mean_size": 2.6}, "r²SCAN against HSE06": {"on_each_member's_sign": {"agree": 2}, "on_each_pair's_order": {"agree": 3, "disagree": 0}, "mean_difference": -0.49, "mean_absolute_difference_as_percent_of_the_mean_size": 22.4, "mean_absolute_difference_in_changes_between_members_as_percent_of_their_mean_size": 7.4}}}, {"quantity": "the mean of the two charges' relaxation energies, in eV", "methods_and_checks": ["DFT, in supercells of 120 to 224 sites, with the screened hybrid HSE06, r²SCAN with 1/ε∞ of exact exchange (DD-r²SCAN), the middle-range hybrid HISS and plain r²SCAN. Each has its own band edges and its own curves, along the line between the two charges' minima. A small v is a vacancy. These missed their lab check: 20 in HSE06, mostly in GaN, were too large by 0.17 eV on average (53% of their mean), as an offset and not a factor, though changes within a host were good to 28%."], "members": [{"member": "(+2/+1)", "note": "Its own record has further notes. In HSE06, DD-r²SCAN and HISS Mg_C–S_C(+1) changes its electronic state on the way to the conduction band, probably as its remaining hole hops to the carrier's atom.", "HSE06": 0.29, "DD-r²SCAN": 0.31, "HISS": 0.32, "r²SCAN": 0.24}, {"member": "(+1/0)", "note": "Its own record has further notes.", "HSE06": 0.16, "DD-r²SCAN": 0.17, "HISS": 0.28, "r²SCAN": 0.14}, {"member": "(0/-1)", "HSE06": 0.35, "DD-r²SCAN": 0.39, "HISS": 0.52, "r²SCAN": 0.22}], "agreement": {"margin": 0.03, "all methods": {"on_each_member's_sign": {"agree": 3, "disagree": 0}, "on_each_pair's_order": {"agree": 2, "disagree": 0}}, "DD-r²SCAN against HSE06": {"on_each_member's_sign": {"agree": 3, "disagree": 0}, "on_each_pair's_order": {"agree": 3, "disagree": 0}, "mean_difference": 0.0233, "mean_absolute_difference_as_percent_of_the_mean_size": 8.8, "mean_absolute_difference_in_changes_between_members_as_percent_of_their_mean_size": 15.8}, "HISS against HSE06": {"on_each_member's_sign": {"agree": 3, "disagree": 0}, "on_each_pair's_order": {"agree": 3, "disagree": 0}, "mean_difference": 0.107, "mean_absolute_difference_as_percent_of_the_mean_size": 40.0, "mean_absolute_difference_in_changes_between_members_as_percent_of_their_mean_size": 73.7}, "r²SCAN against HSE06": {"on_each_member's_sign": {"agree": 3, "disagree": 0}, "on_each_pair's_order": {"agree": 2, "disagree": 0}, "mean_difference": -0.0667, "mean_absolute_difference_as_percent_of_the_mean_size": 25.0, "mean_absolute_difference_in_changes_between_members_as_percent_of_their_mean_size": 57.9}}}, {"quantity": "the classical barrier to capturing a hole, in eV, where the level is in the gap and the curves give one under 2.5", "methods_and_checks": ["DFT, in supercells of 120 to 224 sites, with the screened hybrid HSE06, r²SCAN with 1/ε∞ of exact exchange (DD-r²SCAN), the middle-range hybrid HISS and plain r²SCAN. Each has its own band edges and its own curves, along the line between the two charges' minima. A small v is a vacancy. These missed their lab check: half of 16 in HSE06 were 0.12 to 2.3 eV where the measured activation energy is under 0.09, so a high one doesn't show that the real capture is slow."], "members": [{"member": "(+2/+1)", "note": "Its own record has further notes. DD-r²SCAN's and HISS's rest on an extended curve.", "HSE06": 0.0, "DD-r²SCAN": 0.02, "HISS": 0.07}, {"member": "(+1/0)", "note": "Its own record has further notes. HSE06's, DD-r²SCAN's, HISS's and r²SCAN's rest on an extended curve."}, {"member": "(0/-1)", "note": "HSE06's is over 2.5."}]}]}